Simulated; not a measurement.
{"formula": "RbMnAsCl6", "space_group": "P312", "property": "magnetic ordering temperature, exchange couplings and magnons", "method": {"name": "r²SCAN+U+rVV10 (U = 1.7 eV on Mn) fit to collinear orders' energies, with a classical Monte Carlo", "program": "The DFT code and UppASD 6.0.2", "known_error": "On oxides and fluorides with a U it was mostly too low, and came within a quarter of the measured ordering temperature for 7 of 9 in our first test but only 1 of 11 in a second, where it gave 0.1 to 2 times the measured one, and it was far too high for a ferromagnetic iodide."}, "notes": ["These values belong to the calculated collinear order, which may well not be the real one, and another order would have others.", "The couplings are from the energies of collinear orders, with the relaxed crystal held. 10 runs were made, in cells of up to 36 atoms. The k-meshes have 12 to 32 points.", "The model leaves out anisotropy, which can hold a collinear order against a small gain.", "The Curie–Weiss temperature is much rougher than an ordering temperature, and can have the wrong sign where couplings compete.", "A coupling's neighbours are the number of such pairs that an atom of its first site has, on average.", "With the same couplings, quantum spins S would have mean-field and Curie–Weiss temperatures (S + 1)/S times as large as these classical ones.", "With a U the couplings and magnons may still be too strong. Classical spins order too low, which can hide that in the temperature.", "The remaining notes are on the crystal's structure and ground state.", "In our tests on five chlorides and bromides, the gap in r²SCAN with a U was up to 1.5 eV too narrow.", "r²SCAN+U+rVV10 can choose the wrong magnetic order, or give one to a crystal that really has none."], "caution": "Some of these results are doubtful; see the notes after them.", "values": {"neel_temperature_K": null, "mean_field_temperature_K": null, "curie_weiss_temperature_K": -2.0, "model_keeps_the_order": false, "magnon_bandwidth_meV": null, "mean_spins_with_what_they_induce_μB": {"Mn": 5.0}, "chief_couplings": [{"pair": "Mn–Mn", "distance_Å": 6.52, "neighbours": 6, "spins": "67% opposed", "J_meV": -0.08}, {"pair": "Mn–Mn", "distance_Å": 7.2, "neighbours": 2, "spins": "opposed", "J_meV": -0.01}]}, "structure": {"cell": {"a": 6.519, "c": 7.198}, "sites": [["Rb", "1a", 0, 0, 0], ["Mn", "1d", "1/3", "2/3", 0.5], ["As", "1f", "2/3", "1/3", 0.5], ["Cl", "6l", 0.3711, 0.0036, 0.7003]], "relaxed_in": "r²SCAN+U+rVV10 (U = 1.7 eV on Mn)", "starting_structure": "a calculated one from the Alexandria database"}, "ground_state": {"method": "r²SCAN+U+rVV10", "program": "dft", "energy_above_hull_meV_per_atom": 63, "magnetic_order": "antiferromagnetic", "kind_of_order_is_decided_in_this_method": false}, "notes_on_the_results": {"notes": ["They are fitted to E = −Σ J e·e over pairs of unit vectors, so a positive J favours parallel spins. There are 2 couplings, out to 7.2 Å, which take in those of longer bonds. The fit misses the energies by 0.01 meV per spin, where those energies span 0.36 meV per spin.", "All of one atom's couplings add up to: Mn +0.19 meV. In such a sum each counts as positive where it favours this order. In the model, parallel spins lie 0.36 meV per spin above this order, with the structure held.", "Cooled in UppASD, the model ends in a spiral or canted state, 0.04 meV per spin below this order. That gain is 30.7% of the cooled state's energy. In that state the Mn–Mn pairs at 6.52 Å that are parallel in this order have a mean cosine of −0.50, and the Mn–Mn pairs at 6.52 Å that are opposed in this order have a mean cosine of −0.50.", "In a classical Monte Carlo (UppASD) the cooled state orders at 0.49 K, against 1.1 K in mean field. Since that state isn't the collinear order that was calculated, neither of its temperatures is given as a value.", "The remaining notes are on the crystal's structure and ground state.", "The magnetic order is undecided, since the lowest states are too close to rank with confidence."]}, "run_times": {"this_property": ["r²SCAN+U+rVV10 single point, 6 runs (spin-polarised): from 12 s (18 atoms, 24 k-points) to 35 s (36 atoms, 12 k-points) on 16 vCPUs (Intel Xeon), summing to 2.3 min.", "r²SCAN+U+rVV10 single point, 4 runs (18 atoms, spin-polarised): from 22 s (32 k-points) to 72 s (16 k-points) on 4 vCPUs (Intel Xeon), summing to 3.5 min.", "UppASD, classical Heisenberg Monte Carlo temperature scan with the model's ground state (2 spins and 8 couplings per cell, supercells of some thousands of spins): 39 s on 16 vCPUs (AMD EPYC).", "Together these used 61 vCPU-minutes."]}}